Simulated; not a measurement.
{"material": "amorphous Nb₀.₈Al₀.₂O₂.₃ on GaN", "family": "amorphous insulators on GaN and silicon carbide", "design": {"channel": "GaN", "host": "Nb", "guest": "Al", "share": 0.2, "nitrogen": 0}, "what": "one periodic stack of amorphous Nb₀.₈Al₀.₂O₂.₃ and GaN(0001), with two interfaces", "formula": "Al6Ga120Nb24H18N120O78", "method": "Quenched from the melt with the learned potential PET-MAD, and partly relaxed in r²SCAN with the channel's inner planes held. The barriers use this stack's line-up, HSE06 edges for the channel, and dielectric-dependent PBE0 edges for the vibrating glass. The channel is two mirrored halves, whose backs are capped with hydrogen and face each other across a gap.", "check_against_measurements": {"summary": "Barriers for holes were compared with 18 photoemission values from three groups, mostly of simple oxides on GaN. A change of insulator within one group's values was 0.63 eV off, against 1.03 eV for predicting no change, but among the metal oxides alone it was hardly better than predicting no change. Barriers for electrons failed the same check (1.6 eV off, no better than no change), and oxynitrides, the interface's own dipole and the other properties are unchecked.", "properties": {"barrier for holes": {"bar": "missed, with an error in a change of 0.63 eV, where 0.5 was allowed and predicting no change gives 1.03", "least_change_taken_as_resolved": "0.65 eV"}}, "failed": {"barrier for electrons": "an error in a change of 1.63 eV, against a bar of 0.50 and 1.60 for predicting no change"}}, "known_limit": "Against 12 measured cases on GaN and SiC, ten of this method's conduction edges were within about 0.8 eV, as often high as low. MgO's was about 3 eV too low, and that of an oxide of Al and Ti 1.5 eV too high. So a change in the barrier for electrons between insulators was no better than predicting none.", "caveats": ["By our own rule, a cell is partly crystallised if its cations' strongest Bragg peak is over half a perfect crystal's. Glassy ones have 0.15 to 0.4 of it, and some lie between.", "The hybrid's gaps of these glasses can miss those of real films by about 2 eV either way. Silica's is 9.9 eV against a measured 8.9 (Afanas'ev and Stesmans, 2000), and MgO's barriers on GaN are 2.3 eV for holes and 0.1 for electrons, against a measured 1.2 and 2.8 (Supardan and colleagues, 2019)."], "quench_ps": 13.8, "partly_crystallised": false, "strongest_bragg_peak_of_the_cations": 0.221, "barriers_ev": {"electrons": 0.854, "holes": 1.485}, "r2scan_gap_at_one_k_point_ev": 2.384, "largest_force_left_ev_angstrom": 0.068, "structure_from_learned_potential": {"lattice_angstrom": [[9.567, 5.524, 0.0], [-9.567, 5.524, 0.0], [0.0, 0.0, 46.801]], "sites_fractional": [["Ga", 0.002, 0.5007, 0.599], ["Ga", 0.1696, 0.8328, 0.6006], ["Ga", 0.0034, 0.0005, 0.5991], ["Ga", 0.1707, 0.3351, 0.5991], ["Ga", 0.3398, 0.6734, 0.6013], ["Ga", 0.3321, 0.1642, 0.5955], ["Ga", 0.5025, 0.504, 0.5994], ["Ga", 0.6743, 0.8372, 0.5999], ["Ga", 0.5015, 0.0006, 0.6006], ["Ga", 0.6631, 0.3313, 0.598], ["Ga", 0.837, 0.6659, 0.5971], ["Ga", 0.8361, 0.1642, 0.6004], ["N", 0.1713, 0.6673, 0.5861], ["N", 0.3353, 0.9963, 0.585], ["N", 0.1663, 0.1679, 0.5843], ["N", 0.3356, 0.5051, 0.5868], ["N", 0.5073, 0.8376, 0.5866], ["N", 0.4978, 0.3365, 0.5847], ["N", 0.6702, 0.6692, 0.5852], ["N", 0.8378, 0.0009, 0.5852], ["N", 0.6695, 0.1655, 0.5865], ["N", 0.8324, 0.4962, 0.5853], ["N", 0.0046, 0.8342, 0.5859], ["N", 0.0017, 0.3327, 0.5868], ["Ga", 0.168, 0.6671, 0.5445], ["Ga", 0.3335, 0.9983, 0.5437], ["Ga", 0.1659, 0.1668, 0.5433], ["Ga", 0.3338, 0.5013, 0.5446], ["Ga", 0.5011, 0.834, 0.5447], ["Ga", 0.4999, 0.3345, 0.5434], ["Ga", 0.6669, 0.6674, 0.5439], ["Ga", 0.8337, 0.9999, 0.544], ["Ga", 0.667, 0.1657, 0.5445], ["Ga", 0.8332, 0.4992, 0.5437], ["Ga", 0.0014, 0.8341, 0.544], ["Ga", 0.9999, 0.3328, 0.5445], ["N", 0.0, 0.5, 0.5303], ["N", 0.1667, 0.8333, 0.5303], ["N", 0.0, 0.0, 0.5303], ["N", 0.1667, 0.3333, 0.5303], ["N", 0.3333, 0.6667, 0.5303], ["N", 0.3333, 0.1667, 0.5303], ["N", 0.5, 0.5, 0.5303], ["N", 0.6667, 0.8333, 0.5303], ["N", 0.5, 0.0, 0.5303], ["N", 0.6667, 0.3333, 0.5303], ["N", 0.8333, 0.6667, 0.5303], ["N", 0.8333, 0.1667, 0.5303], ["Ga", 0.0, 0.5, 0.4885], ["Ga", 0.1667, 0.8333, 0.4885], ["Ga", 0.0, 0.0, 0.4885], ["Ga", 0.1667, 0.3333, 0.4885], ["Ga", 0.3333, 0.6667, 0.4885], ["Ga", 0.3333, 0.1667, 0.4885], ["Ga", 0.5, 0.5, 0.4885], ["Ga", 0.6667, 0.8333, 0.4885], ["Ga", 0.5, 0.0, 0.4885], ["Ga", 0.6667, 0.3333, 0.4885], ["Ga", 0.8333, 0.6667, 0.4885], ["Ga", 0.8333, 0.1667, 0.4885], ["N", 0.1667, 0.6667, 0.4748], ["N", 0.3333, 1.0, 0.4748], ["N", 0.1667, 0.1667, 0.4748], ["N", 0.3333, 0.5, 0.4748], ["N", 0.5, 0.8333, 0.4748], ["N", 0.5, 0.3333, 0.4748], ["N", 0.6667, 0.6667, 0.4748], ["N", 0.8333, 1.0, 0.4748], ["N", 0.6667, 0.1667, 0.4748], ["N", 0.8333, 0.5, 0.4748], ["N", 0.0, 0.8333, 0.4748], ["N", 1.0, 0.3333, 0.4748], ["Ga", 0.1667, 0.6667, 0.433], ["Ga", 0.3333, 1.0, 0.433], ["Ga", 0.1667, 0.1667, 0.433], ["Ga", 0.3333, 0.5, 0.433], ["Ga", 0.5, 0.8333, 0.433], ["Ga", 0.5, 0.3333, 0.433], ["Ga", 0.6667, 0.6667, 0.433], ["Ga", 0.8333, 1.0, 0.433], ["Ga", 0.6667, 0.1667, 0.433], ["Ga", 0.8333, 0.5, 0.433], ["Ga", 0.0, 0.8333, 0.433], ["Ga", 1.0, 0.3333, 0.433], ["N", 0.0, 0.5, 0.4194], ["N", 0.1667, 0.8333, 0.4194], ["N", 0.0, 0.0, 0.4194], ["N", 0.1667, 0.3333, 0.4194], ["N", 0.3333, 0.6667, 0.4194], ["N", 0.3333, 0.1667, 0.4194], ["N", 0.5, 0.5, 0.4194], ["N", 0.6667, 0.8333, 0.4194], ["N", 0.5, 0.0, 0.4194], ["N", 0.6667, 0.3333, 0.4194], ["N", 0.8333, 0.6667, 0.4194], ["N", 0.8333, 0.1667, 0.4194], ["Ga", 0.0, 0.5, 0.3775], ["Ga", 0.1667, 0.8333, 0.3775], ["Ga", 0.0, 0.0, 0.3775], ["Ga", 0.1667, 0.3333, 0.3775], ["Ga", 0.3333, 0.6667, 0.3775], ["Ga", 0.3333, 0.1667, 0.3775], ["Ga", 0.5, 0.5, 0.3775], ["Ga", 0.6667, 0.8333, 0.3775], ["Ga", 0.5, 0.0, 0.3775], ["Ga", 0.6667, 0.3333, 0.3775], ["Ga", 0.8333, 0.6667, 0.3775], ["Ga", 0.8333, 0.1667, 0.3775], ["N", 0.1667, 0.6667, 0.3639], ["N", 0.3333, 1.0, 0.3639], ["N", 0.1667, 0.1667, 0.3639], ["N", 0.3333, 0.5, 0.3639], ["N", 0.5, 0.8333, 0.3639], ["N", 0.5, 0.3333, 0.3639], ["N", 0.6667, 0.6667, 0.3639], ["N", 0.8333, 1.0, 0.3639], ["N", 0.6667, 0.1667, 0.3639], ["N", 0.8333, 0.5, 0.3639], ["N", 0.0, 0.8333, 0.3639], ["N", 1.0, 0.3333, 0.3639], ["H", 0.3333, 1.0, 0.3421], ["H", 0.1667, 0.1667, 0.3421], ["H", 0.3333, 0.5, 0.3421], ["H", 0.5, 0.8333, 0.3421], ["H", 0.6667, 0.6667, 0.3421], ["H", 0.6667, 0.1667, 0.3421], ["H", 0.8333, 0.5, 0.3421], ["H", 0.0, 0.8333, 0.3421], ["H", 1.0, 0.3333, 0.3421], ["Ga", 0.0008, 0.5046, 0.0001], ["Ga", 0.1631, 0.8356, 0.0009], ["Ga", 0.0048, 0.002, 0.999], ["Ga", 0.1659, 0.3331, 0.9988], ["Ga", 0.3307, 0.6681, 0.0], ["Ga", 0.33, 0.1765, 0.9983], ["Ga", 0.5002, 0.4986, 0.9986], ["Ga", 0.6668, 0.8369, 0.002], ["Ga", 0.498, 0.0026, 1.0], ["Ga", 0.6647, 0.3363, 0.9998], ["Ga", 0.8323, 0.6708, 0.0021], ["Ga", 0.8331, 0.1703, 0.0014], ["N", 0.1661, 0.6695, 0.0143], ["N", 0.3311, 0.006, 0.0119], ["N", 0.164, 0.1707, 0.0144], ["N", 0.3333, 0.5015, 0.0119], ["N", 0.4969, 0.8354, 0.0134], ["N", 0.502, 0.3368, 0.0143], ["N", 0.6643, 0.6684, 0.015], ["N", 0.8366, 0.0046, 0.0133], ["N", 0.664, 0.1686, 0.0134], ["N", 0.8329, 0.5015, 0.0131], ["N", 0.9994, 0.8344, 0.0154], ["N", 0.0009, 0.3382, 0.014], ["Ga", 0.1663, 0.6668, 0.0556], ["Ga", 0.3328, 0.0016, 0.0547], ["Ga", 0.1663, 0.1672, 0.0553], ["Ga", 0.3336, 0.4996, 0.0545], ["Ga", 0.4994, 0.8334, 0.0554], ["Ga", 0.5002, 0.334, 0.0553], ["Ga", 0.666, 0.6662, 0.0558], ["Ga", 0.8351, 0.0009, 0.0552], ["Ga", 0.6663, 0.1672, 0.0554], ["Ga", 0.8334, 0.5, 0.0553], ["Ga", 0.0001, 0.8339, 0.056], ["Ga", 0.001, 0.3344, 0.0554], ["N", 0.0, 0.5, 0.0692], ["N", 0.1667, 0.8333, 0.0692], ["N", 0.0, 0.0, 0.0692], ["N", 0.1667, 0.3333, 0.0692], ["N", 0.3333, 0.6667, 0.0692], ["N", 0.3333, 0.1667, 0.0692], ["N", 0.5, 0.5, 0.0692], ["N", 0.6667, 0.8333, 0.0692], ["N", 0.5, 0.0, 0.0692], ["N", 0.6667, 0.3333, 0.0692], ["N", 0.8333, 0.6667, 0.0692], ["N", 0.8333, 0.1667, 0.0692], ["Ga", 0.0, 0.5, 0.111], ["Ga", 0.1667, 0.8333, 0.111], ["Ga", 0.0, 0.0, 0.111], ["Ga", 0.1667, 0.3333, 0.111], ["Ga", 0.3333, 0.6667, 0.111], ["Ga", 0.3333, 0.1667, 0.111], ["Ga", 0.5, 0.5, 0.111], ["Ga", 0.6667, 0.8333, 0.111], ["Ga", 0.5, 0.0, 0.111], ["Ga", 0.6667, 0.3333, 0.111], ["Ga", 0.8333, 0.6667, 0.111], ["Ga", 0.8333, 0.1667, 0.111], ["N", 0.1667, 0.6667, 0.1247], ["N", 0.3333, 1.0, 0.1247], ["N", 0.1667, 0.1667, 0.1247], ["N", 0.3333, 0.5, 0.1247], ["N", 0.5, 0.8333, 0.1247], ["N", 0.5, 0.3333, 0.1247], ["N", 0.6667, 0.6667, 0.1247], ["N", 0.8333, 1.0, 0.1247], ["N", 0.6667, 0.1667, 0.1247], ["N", 0.8333, 0.5, 0.1247], ["N", 0.0, 0.8333, 0.1247], ["N", 1.0, 0.3333, 0.1247], ["Ga", 0.1667, 0.6667, 0.1665], ["Ga", 0.3333, 1.0, 0.1665], ["Ga", 0.1667, 0.1667, 0.1665], ["Ga", 0.3333, 0.5, 0.1665], ["Ga", 0.5, 0.8333, 0.1665], ["Ga", 0.5, 0.3333, 0.1665], ["Ga", 0.6667, 0.6667, 0.1665], ["Ga", 0.8333, 1.0, 0.1665], ["Ga", 0.6667, 0.1667, 0.1665], ["Ga", 0.8333, 0.5, 0.1665], ["Ga", 0.0, 0.8333, 0.1665], ["Ga", 1.0, 0.3333, 0.1665], ["N", 0.0, 0.5, 0.1802], ["N", 0.1667, 0.8333, 0.1802], ["N", 0.0, 0.0, 0.1802], ["N", 0.1667, 0.3333, 0.1802], ["N", 0.3333, 0.6667, 0.1802], ["N", 0.3333, 0.1667, 0.1802], ["N", 0.5, 0.5, 0.1802], ["N", 0.6667, 0.8333, 0.1802], ["N", 0.5, 0.0, 0.1802], ["N", 0.6667, 0.3333, 0.1802], ["N", 0.8333, 0.6667, 0.1802], ["N", 0.8333, 0.1667, 0.1802], ["Ga", 0.0, 0.5, 0.222], ["Ga", 0.1667, 0.8333, 0.222], ["Ga", 0.0, 0.0, 0.222], ["Ga", 0.1667, 0.3333, 0.222], ["Ga", 0.3333, 0.6667, 0.222], ["Ga", 0.3333, 0.1667, 0.222], ["Ga", 0.5, 0.5, 0.222], ["Ga", 0.6667, 0.8333, 0.222], ["Ga", 0.5, 0.0, 0.222], ["Ga", 0.6667, 0.3333, 0.222], ["Ga", 0.8333, 0.6667, 0.222], ["Ga", 0.8333, 0.1667, 0.222], ["N", 0.1667, 0.6667, 0.2357], ["N", 0.3333, 1.0, 0.2357], ["N", 0.1667, 0.1667, 0.2357], ["N", 0.3333, 0.5, 0.2357], ["N", 0.5, 0.8333, 0.2357], ["N", 0.5, 0.3333, 0.2357], ["N", 0.6667, 0.6667, 0.2357], ["N", 0.8333, 1.0, 0.2357], ["N", 0.6667, 0.1667, 0.2357], ["N", 0.8333, 0.5, 0.2357], ["N", 0.0, 0.8333, 0.2357], ["N", 1.0, 0.3333, 0.2357], ["H", 0.3333, 1.0, 0.2574], ["H", 0.1667, 0.1667, 0.2574], ["H", 0.3333, 0.5, 0.2574], ["H", 0.5, 0.8333, 0.2574], ["H", 0.6667, 0.6667, 0.2574], ["H", 0.6667, 0.1667, 0.2574], ["H", 0.8333, 0.5, 0.2574], ["H", 0.0, 0.8333, 0.2574], ["H", 1.0, 0.3333, 0.2574], ["Nb", 0.0331, 0.132, 0.8842], ["O", 0.5314, 0.545, 0.6383], ["O", 0.7613, 0.1976, 0.8588], ["O", 0.1085, 0.7342, 0.8019], ["O", 0.4989, 0.0041, 0.9602], ["Nb", 0.3921, 0.8332, 0.6711], ["O", 0.827, 0.3612, 0.9131], ["O", 0.9267, 0.2057, 0.9068], ["O", 0.8668, 0.8496, 0.9195], ["Nb", 0.465, 0.1632, 0.6601], ["O", 0.1337, 0.8, 0.9613], ["O", 0.0008, 0.4359, 0.8477], ["O", 0.7577, 0.0524, 0.6959], ["O", 0.552, 0.5589, 0.9614], ["Nb", 0.4949, 0.4332, 0.7526], ["O", 0.9434, 0.4728, 0.6921], ["O", 0.1987, 0.3241, 0.6384], ["O", 0.6089, 0.2593, 0.6883], ["O", 0.1233, 0.5157, 0.9093], ["O", 0.5127, 0.8223, 0.6966], ["O", 0.017, 0.0169, 0.6386], ["O", 0.7385, 0.9256, 0.7512], ["O", 0.4996, 0.4097, 0.7922], ["Nb", 0.695, 0.6636, 0.6577], ["O", 0.3562, 0.4557, 0.745], ["O", 0.0546, 0.9943, 0.9628], ["O", 0.248, 0.6243, 0.8474], ["O", 0.2939, 0.6747, 0.9609], ["Nb", 0.187, 0.4795, 0.8729], ["Nb", 0.8286, 0.702, 0.7174], ["Nb", 0.9151, 0.9696, 0.7652], ["Nb", 0.9794, 0.3366, 0.9402], ["O", 0.8418, 0.7036, 0.9631], ["Nb", 0.1074, 0.5728, 0.815], ["O", 0.739, 0.7239, 0.8696], ["Nb", 0.8984, 0.4396, 0.7294], ["O", 0.8366, 0.2116, 0.9626], ["O", 0.1556, 0.8024, 0.6397], ["Al", 0.6412, 0.9404, 0.7225], ["O", 0.7152, 0.3021, 0.7391], ["Al", 0.9961, 0.8373, 0.9448], ["O", 0.0092, 0.3802, 0.7459], ["Al", 0.9586, 0.7447, 0.8122], ["O", 0.3211, 0.817, 0.9118], ["O", 0.5937, 0.2873, 0.6345], ["Al", 0.3221, 0.2253, 0.9294], ["O", 0.3418, 0.2221, 0.681], ["Nb", 0.933, 0.7846, 0.8831], ["O", 0.2984, 0.1217, 0.6339], ["Nb", 0.4574, 0.0054, 0.9228], ["Nb", 0.6674, 0.3812, 0.9215], ["O", 0.8901, 0.2145, 0.8], ["O", 0.9754, 0.7247, 0.8498], ["O", 0.6882, 0.5619, 0.6898], ["O", 0.0585, 0.9726, 0.8755], ["Nb", 0.1739, 0.6845, 0.9355], ["Nb", 0.5383, 0.1633, 0.723], ["O", 0.7798, 0.6082, 0.8099], ["Nb", 0.6281, 0.4563, 0.8239], ["O", 0.652, 0.4362, 0.8654], ["O", 0.378, 0.7216, 0.6399], ["Al", 0.7497, 0.1826, 0.8957], ["Nb", 0.0498, 0.6511, 0.6652], ["O", 0.9647, 0.7264, 0.6887], ["O", 0.8461, 0.0087, 0.8684], ["O", 0.9516, 0.8812, 0.7356], ["O", 0.8345, 0.6564, 0.6369], ["O", 0.6763, 0.8486, 0.9626], ["O", 0.6586, 0.3543, 0.9598], ["O", 0.0307, 0.1261, 0.6853], ["O", 0.4082, 0.0115, 0.691], ["O", 0.5517, 0.0171, 0.7385], ["O", 0.3351, 0.0712, 0.9245], ["O", 0.7226, 0.5694, 0.9129], ["O", 0.4757, 0.0013, 0.6408], ["O", 0.8367, 0.1299, 0.6393], ["O", 0.5732, 0.6964, 0.9073], ["O", 0.1628, 0.4672, 0.7937], ["O", 0.9408, 0.881, 0.7965], ["O", 0.7135, 0.8444, 0.6394], ["O", 0.5862, 0.1863, 0.9045], ["Nb", 0.6847, 0.7132, 0.9416], ["O", 0.0077, 0.5119, 0.9589], ["O", 0.001, 0.5123, 0.6377], ["Nb", 0.1795, 0.1759, 0.6593], ["O", 0.0458, 0.1576, 0.7661], ["O", 0.4751, 0.3588, 0.9097], ["O", 0.3451, 0.2651, 0.9651], ["O", 0.6336, 0.9941, 0.9042], ["Al", 0.0398, 0.3084, 0.7765], ["Nb", 0.8276, 0.2989, 0.8256], ["O", 0.4419, 0.2413, 0.7406], ["O", 0.6645, 0.6034, 0.7424], ["O", 0.6598, 0.3028, 0.8165], ["Nb", 0.5531, 0.529, 0.8816], ["O", 0.1697, 0.1965, 0.9119], ["O", 0.1233, 0.3402, 0.9601], ["O", 0.3509, 0.4941, 0.8847], ["O", 0.0288, 0.7458, 0.9135], ["O", 0.785, 0.8224, 0.6883], ["O", 0.5547, 0.8322, 0.851], ["Nb", 0.6658, 0.8655, 0.879], ["O", 0.508, 0.5192, 0.8431], ["Nb", 0.848, 0.0154, 0.667], ["O", 0.1172, 0.2835, 0.8597], ["O", 0.2165, 0.7024, 0.6865], ["O", 0.9109, 0.6097, 0.7398], ["O", 0.9221, 0.4711, 0.8015]]}, "structure_after_r2scan": {"lattice_angstrom": [[9.567, 5.524, 0.0], [-9.567, 5.524, 0.0], [0.0, 0.0, 46.801]], "sites_fractional": [["Ga", 0.0001, 0.4982, 0.5988], ["Ga", 0.168, 0.8304, 0.6009], ["Ga", 0.0022, 0.9985, 0.5993], ["Ga", 0.1698, 0.3327, 0.5993], ["Ga", 0.338, 0.6705, 0.6008], ["Ga", 0.3305, 0.1619, 0.5959], ["Ga", 0.5014, 0.5021, 0.5991], ["Ga", 0.673, 0.8349, 0.5999], ["Ga", 0.4995, 0.9978, 0.6006], ["Ga", 0.6609, 0.3282, 0.5986], ["Ga", 0.8357, 0.6639, 0.5974], ["Ga", 0.8345, 0.1618, 0.6008], ["N", 0.1695, 0.6653, 0.586], ["N", 0.3337, 0.9943, 0.5852], ["N", 0.1652, 0.1658, 0.5845], ["N", 0.3343, 0.5025, 0.5866], ["N", 0.506, 0.8353, 0.5866], ["N", 0.4965, 0.3341, 0.5849], ["N", 0.6696, 0.6676, 0.5851], ["N", 0.8369, 0.9991, 0.5854], ["N", 0.6682, 0.1633, 0.5867], ["N", 0.8301, 0.4938, 0.5855], ["N", 0.0035, 0.8322, 0.586], ["N", 0.0006, 0.3302, 0.587], ["Ga", 0.1676, 0.6671, 0.5445], ["Ga", 0.3333, 0.9981, 0.5439], ["Ga", 0.1657, 0.1665, 0.5435], ["Ga", 0.3334, 0.5007, 0.5445], ["Ga", 0.5011, 0.8339, 0.5446], ["Ga", 0.4997, 0.3342, 0.5435], ["Ga", 0.667, 0.6673, 0.5438], ["Ga", 0.8337, 0.9998, 0.5441], ["Ga", 0.6668, 0.1655, 0.5446], ["Ga", 0.8327, 0.4989, 0.5438], ["Ga", 0.0013, 0.8339, 0.5442], ["Ga", 0.9998, 0.3324, 0.5446], ["N", 0.0, 0.5, 0.5303], ["N", 0.1667, 0.8333, 0.5303], ["N", 0.0, 0.0, 0.5303], ["N", 0.1667, 0.3333, 0.5303], ["N", 0.3333, 0.6667, 0.5303], ["N", 0.3333, 0.1667, 0.5303], ["N", 0.5, 0.5, 0.5303], ["N", 0.6667, 0.8333, 0.5303], ["N", 0.5, 0.0, 0.5303], ["N", 0.6667, 0.3333, 0.5303], ["N", 0.8333, 0.6667, 0.5303], ["N", 0.8333, 0.1667, 0.5303], ["Ga", 0.0, 0.5, 0.4885], ["Ga", 0.1667, 0.8333, 0.4885], ["Ga", 0.0, 0.0, 0.4885], ["Ga", 0.1667, 0.3333, 0.4885], ["Ga", 0.3333, 0.6667, 0.4885], ["Ga", 0.3333, 0.1667, 0.4885], ["Ga", 0.5, 0.5, 0.4885], ["Ga", 0.6667, 0.8333, 0.4885], ["Ga", 0.5, 0.0, 0.4885], ["Ga", 0.6667, 0.3333, 0.4885], ["Ga", 0.8333, 0.6667, 0.4885], ["Ga", 0.8333, 0.1667, 0.4885], ["N", 0.1667, 0.6667, 0.4748], ["N", 0.3333, 1.0, 0.4748], ["N", 0.1667, 0.1667, 0.4748], ["N", 0.3333, 0.5, 0.4748], ["N", 0.5, 0.8333, 0.4748], ["N", 0.5, 0.3333, 0.4748], ["N", 0.6667, 0.6667, 0.4748], ["N", 0.8333, 1.0, 0.4748], ["N", 0.6667, 0.1667, 0.4748], ["N", 0.8333, 0.5, 0.4748], ["N", 0.0, 0.8333, 0.4748], ["N", 1.0, 0.3333, 0.4748], ["Ga", 0.1667, 0.6667, 0.433], ["Ga", 0.3333, 1.0, 0.433], ["Ga", 0.1667, 0.1667, 0.433], ["Ga", 0.3333, 0.5, 0.433], ["Ga", 0.5, 0.8333, 0.433], ["Ga", 0.5, 0.3333, 0.433], ["Ga", 0.6667, 0.6667, 0.433], ["Ga", 0.8333, 1.0, 0.433], ["Ga", 0.6667, 0.1667, 0.433], ["Ga", 0.8333, 0.5, 0.433], ["Ga", 0.0, 0.8333, 0.433], ["Ga", 1.0, 0.3333, 0.433], ["N", 0.0, 0.5, 0.4194], ["N", 0.1667, 0.8333, 0.4194], ["N", 0.0, 0.0, 0.4194], ["N", 0.1667, 0.3333, 0.4194], ["N", 0.3333, 0.6667, 0.4194], ["N", 0.3333, 0.1667, 0.4194], ["N", 0.5, 0.5, 0.4194], ["N", 0.6667, 0.8333, 0.4194], ["N", 0.5, 0.0, 0.4194], ["N", 0.6667, 0.3333, 0.4194], ["N", 0.8333, 0.6667, 0.4194], ["N", 0.8333, 0.1667, 0.4194], ["Ga", 0.0, 0.5, 0.3775], ["Ga", 0.1667, 0.8333, 0.3775], ["Ga", 0.0, 0.0, 0.3775], ["Ga", 0.1667, 0.3333, 0.3775], ["Ga", 0.3333, 0.6667, 0.3775], ["Ga", 0.3333, 0.1667, 0.3775], ["Ga", 0.5, 0.5, 0.3775], ["Ga", 0.6667, 0.8333, 0.3775], ["Ga", 0.5, 0.0, 0.3775], ["Ga", 0.6667, 0.3333, 0.3775], ["Ga", 0.8333, 0.6667, 0.3775], ["Ga", 0.8333, 0.1667, 0.3775], ["N", 0.1667, 0.6667, 0.3639], ["N", 0.3333, 1.0, 0.3639], ["N", 0.1667, 0.1667, 0.3639], ["N", 0.3333, 0.5, 0.3639], ["N", 0.5, 0.8333, 0.3639], ["N", 0.5, 0.3333, 0.3639], ["N", 0.6667, 0.6667, 0.3639], ["N", 0.8333, 1.0, 0.3639], ["N", 0.6667, 0.1667, 0.3639], ["N", 0.8333, 0.5, 0.3639], ["N", 0.0, 0.8333, 0.3639], ["N", 1.0, 0.3333, 0.3639], ["H", 0.3333, 1.0, 0.3421], ["H", 0.1667, 0.1667, 0.3421], ["H", 0.3333, 0.5, 0.3421], ["H", 0.5, 0.8333, 0.3421], ["H", 0.6667, 0.6667, 0.3421], ["H", 0.6667, 0.1667, 0.3421], ["H", 0.8333, 0.5, 0.3421], ["H", 0.0, 0.8333, 0.3421], ["H", 1.0, 0.3333, 0.3421], ["Ga", 0.9997, 0.5019, 0.0001], ["Ga", 0.1624, 0.8328, 0.0008], ["Ga", 0.0049, 0.9999, 0.9987], ["Ga", 0.1647, 0.3311, 0.9991], ["Ga", 0.3296, 0.6664, 0.0001], ["Ga", 0.3302, 0.1735, 0.9987], ["Ga", 0.5006, 0.4985, 0.9993], ["Ga", 0.6667, 0.8358, 0.0018], ["Ga", 0.4968, 0.0006, 0.9998], ["Ga", 0.6637, 0.3344, 0.0001], ["Ga", 0.832, 0.6691, 0.0022], ["Ga", 0.8321, 0.1684, 0.0016], ["N", 0.1649, 0.667, 0.0143], ["N", 0.3304, 0.003, 0.0121], ["N", 0.1638, 0.1687, 0.0142], ["N", 0.3327, 0.4998, 0.012], ["N", 0.4968, 0.8338, 0.0133], ["N", 0.5014, 0.3357, 0.0143], ["N", 0.6646, 0.668, 0.0149], ["N", 0.8363, 0.0029, 0.0131], ["N", 0.663, 0.1667, 0.0134], ["N", 0.8323, 0.4997, 0.0132], ["N", 0.9992, 0.8327, 0.0153], ["N", 0.0001, 0.3364, 0.0141], ["Ga", 0.1661, 0.6667, 0.0557], ["Ga", 0.3327, 0.001, 0.0547], ["Ga", 0.1661, 0.1669, 0.0552], ["Ga", 0.3333, 0.4994, 0.0547], ["Ga", 0.4993, 0.8333, 0.0554], ["Ga", 0.5001, 0.3338, 0.0554], ["Ga", 0.6661, 0.6663, 0.0559], ["Ga", 0.835, 0.0005, 0.0552], ["Ga", 0.6659, 0.1669, 0.0554], ["Ga", 0.8334, 0.4998, 0.0553], ["Ga", 0.0001, 0.8338, 0.056], ["Ga", 0.0008, 0.3342, 0.0555], ["N", 0.0, 0.5, 0.0692], ["N", 0.1667, 0.8333, 0.0692], ["N", 0.0, 0.0, 0.0692], ["N", 0.1667, 0.3333, 0.0692], ["N", 0.3333, 0.6667, 0.0692], ["N", 0.3333, 0.1667, 0.0692], ["N", 0.5, 0.5, 0.0692], ["N", 0.6667, 0.8333, 0.0692], ["N", 0.5, 0.0, 0.0692], ["N", 0.6667, 0.3333, 0.0692], ["N", 0.8333, 0.6667, 0.0692], ["N", 0.8333, 0.1667, 0.0692], ["Ga", 0.0, 0.5, 0.111], ["Ga", 0.1667, 0.8333, 0.111], ["Ga", 0.0, 0.0, 0.111], ["Ga", 0.1667, 0.3333, 0.111], ["Ga", 0.3333, 0.6667, 0.111], ["Ga", 0.3333, 0.1667, 0.111], ["Ga", 0.5, 0.5, 0.111], ["Ga", 0.6667, 0.8333, 0.111], ["Ga", 0.5, 0.0, 0.111], ["Ga", 0.6667, 0.3333, 0.111], ["Ga", 0.8333, 0.6667, 0.111], ["Ga", 0.8333, 0.1667, 0.111], ["N", 0.1667, 0.6667, 0.1247], ["N", 0.3333, 1.0, 0.1247], ["N", 0.1667, 0.1667, 0.1247], ["N", 0.3333, 0.5, 0.1247], ["N", 0.5, 0.8333, 0.1247], ["N", 0.5, 0.3333, 0.1247], ["N", 0.6667, 0.6667, 0.1247], ["N", 0.8333, 1.0, 0.1247], ["N", 0.6667, 0.1667, 0.1247], ["N", 0.8333, 0.5, 0.1247], ["N", 0.0, 0.8333, 0.1247], ["N", 1.0, 0.3333, 0.1247], ["Ga", 0.1667, 0.6667, 0.1665], ["Ga", 0.3333, 1.0, 0.1665], ["Ga", 0.1667, 0.1667, 0.1665], ["Ga", 0.3333, 0.5, 0.1665], ["Ga", 0.5, 0.8333, 0.1665], ["Ga", 0.5, 0.3333, 0.1665], ["Ga", 0.6667, 0.6667, 0.1665], ["Ga", 0.8333, 1.0, 0.1665], ["Ga", 0.6667, 0.1667, 0.1665], ["Ga", 0.8333, 0.5, 0.1665], ["Ga", 0.0, 0.8333, 0.1665], ["Ga", 1.0, 0.3333, 0.1665], ["N", 0.0, 0.5, 0.1802], ["N", 0.1667, 0.8333, 0.1802], ["N", 0.0, 0.0, 0.1802], ["N", 0.1667, 0.3333, 0.1802], ["N", 0.3333, 0.6667, 0.1802], ["N", 0.3333, 0.1667, 0.1802], ["N", 0.5, 0.5, 0.1802], ["N", 0.6667, 0.8333, 0.1802], ["N", 0.5, 0.0, 0.1802], ["N", 0.6667, 0.3333, 0.1802], ["N", 0.8333, 0.6667, 0.1802], ["N", 0.8333, 0.1667, 0.1802], ["Ga", 0.0, 0.5, 0.222], ["Ga", 0.1667, 0.8333, 0.222], ["Ga", 0.0, 0.0, 0.222], ["Ga", 0.1667, 0.3333, 0.222], ["Ga", 0.3333, 0.6667, 0.222], ["Ga", 0.3333, 0.1667, 0.222], ["Ga", 0.5, 0.5, 0.222], ["Ga", 0.6667, 0.8333, 0.222], ["Ga", 0.5, 0.0, 0.222], ["Ga", 0.6667, 0.3333, 0.222], ["Ga", 0.8333, 0.6667, 0.222], ["Ga", 0.8333, 0.1667, 0.222], ["N", 0.1667, 0.6667, 0.2357], ["N", 0.3333, 1.0, 0.2357], ["N", 0.1667, 0.1667, 0.2357], ["N", 0.3333, 0.5, 0.2357], ["N", 0.5, 0.8333, 0.2357], ["N", 0.5, 0.3333, 0.2357], ["N", 0.6667, 0.6667, 0.2357], ["N", 0.8333, 1.0, 0.2357], ["N", 0.6667, 0.1667, 0.2357], ["N", 0.8333, 0.5, 0.2357], ["N", 0.0, 0.8333, 0.2357], ["N", 1.0, 0.3333, 0.2357], ["H", 0.3333, 1.0, 0.2574], ["H", 0.1667, 0.1667, 0.2574], ["H", 0.3333, 0.5, 0.2574], ["H", 0.5, 0.8333, 0.2574], ["H", 0.6667, 0.6667, 0.2574], ["H", 0.6667, 0.1667, 0.2574], ["H", 0.8333, 0.5, 0.2574], ["H", 0.0, 0.8333, 0.2574], ["H", 1.0, 0.3333, 0.2574], ["Nb", 0.0261, 0.1144, 0.8844], ["O", 0.53, 0.5413, 0.6378], ["O", 0.7546, 0.1847, 0.8596], ["O", 0.1011, 0.7187, 0.8023], ["O", 0.4918, 0.9936, 0.9601], ["Nb", 0.3855, 0.8226, 0.6706], ["O", 0.8245, 0.3493, 0.9135], ["O", 0.9215, 0.1907, 0.9072], ["O", 0.8628, 0.8381, 0.9189], ["Nb", 0.4579, 0.1541, 0.6602], ["O", 0.1305, 0.7924, 0.9614], ["O", 0.9957, 0.4198, 0.8489], ["O", 0.7457, 0.0397, 0.6959], ["O", 0.5498, 0.548, 0.9616], ["Nb", 0.4832, 0.4144, 0.7533], ["O", 0.9453, 0.4626, 0.6919], ["O", 0.1943, 0.3184, 0.6386], ["O", 0.5949, 0.2502, 0.689], ["O", 0.1175, 0.5019, 0.9098], ["O", 0.5041, 0.8067, 0.6958], ["O", 0.0126, 0.0112, 0.6389], ["O", 0.7299, 0.9085, 0.7508], ["O", 0.4872, 0.3937, 0.7929], ["Nb", 0.692, 0.6594, 0.6576], ["O", 0.3397, 0.4289, 0.746], ["O", 0.0468, 0.9849, 0.9623], ["O", 0.2424, 0.6083, 0.8486], ["O", 0.2895, 0.6664, 0.9611], ["Nb", 0.1785, 0.4613, 0.8736], ["Nb", 0.815, 0.685, 0.7182], ["Nb", 0.9051, 0.9524, 0.7658], ["Nb", 0.9783, 0.3259, 0.9403], ["O", 0.8386, 0.6944, 0.963], ["Nb", 0.1015, 0.5595, 0.8165], ["O", 0.7321, 0.7097, 0.8693], ["Nb", 0.8935, 0.4213, 0.7286], ["O", 0.8346, 0.2018, 0.9626], ["O", 0.1517, 0.798, 0.6401], ["Al", 0.6311, 0.9226, 0.7223], ["O", 0.7136, 0.2732, 0.7369], ["Al", 0.9928, 0.8276, 0.9447], ["O", 0.0074, 0.3711, 0.7469], ["Al", 0.9484, 0.726, 0.8123], ["O", 0.3157, 0.8015, 0.9117], ["O", 0.5878, 0.279, 0.6348], ["Al", 0.3181, 0.2084, 0.9287], ["O", 0.3311, 0.2087, 0.6817], ["Nb", 0.9228, 0.7643, 0.8833], ["O", 0.2931, 0.117, 0.6341], ["Nb", 0.452, 0.9906, 0.9224], ["Nb", 0.666, 0.3708, 0.9218], ["O", 0.8814, 0.2012, 0.8004], ["O", 0.9644, 0.704, 0.8499], ["O", 0.6788, 0.553, 0.6895], ["O", 0.0465, 0.9533, 0.8748], ["Nb", 0.1679, 0.6732, 0.9357], ["Nb", 0.5287, 0.1432, 0.7232], ["O", 0.7687, 0.592, 0.8097], ["Nb", 0.6185, 0.4404, 0.824], ["O", 0.6455, 0.4233, 0.8656], ["O", 0.3699, 0.7113, 0.6394], ["Al", 0.7453, 0.1696, 0.8965], ["Nb", 0.0431, 0.6442, 0.6651], ["O", 0.9539, 0.7099, 0.6896], ["O", 0.8387, 0.995, 0.868], ["O", 0.9431, 0.8633, 0.7367], ["O", 0.8341, 0.655, 0.6372], ["O", 0.674, 0.8386, 0.9623], ["O", 0.6587, 0.3472, 0.96], ["O", 0.0221, 0.1205, 0.6856], ["O", 0.4031, 1.0, 0.6907], ["O", 0.5373, 0.9938, 0.7385], ["O", 0.3273, 0.0538, 0.9226], ["O", 0.7198, 0.5588, 0.9126], ["O", 0.4704, 0.9928, 0.6406], ["O", 0.8323, 0.1253, 0.6396], ["O", 0.5675, 0.6831, 0.9074], ["O", 0.152, 0.4498, 0.7954], ["O", 0.9308, 0.8645, 0.7973], ["O", 0.709, 0.8396, 0.6394], ["O", 0.584, 0.1753, 0.9056], ["Nb", 0.6809, 0.702, 0.9416], ["O", 0.0044, 0.5009, 0.9591], ["O", 0.9937, 0.5063, 0.6374], ["Nb", 0.1729, 0.1701, 0.6598], ["O", 0.0352, 0.1404, 0.7667], ["O", 0.4725, 0.345, 0.9098], ["O", 0.3445, 0.2473, 0.9641], ["O", 0.6266, 0.9802, 0.9043], ["Al", 0.0319, 0.2931, 0.7771], ["Nb", 0.8201, 0.2851, 0.8263], ["O", 0.439, 0.2247, 0.7422], ["O", 0.6494, 0.5886, 0.7425], ["O", 0.6509, 0.2881, 0.8172], ["Nb", 0.5446, 0.5142, 0.882], ["O", 0.165, 0.1801, 0.9115], ["O", 0.1225, 0.3305, 0.9602], ["O", 0.3416, 0.4743, 0.8859], ["O", 0.0232, 0.7305, 0.9139], ["O", 0.7802, 0.8141, 0.6883], ["O", 0.5474, 0.814, 0.8512], ["Nb", 0.6601, 0.8521, 0.8789], ["O", 0.4982, 0.5038, 0.8438], ["Nb", 0.8415, 0.0092, 0.6672], ["O", 0.1106, 0.2661, 0.86], ["O", 0.2101, 0.6957, 0.6864], ["O", 0.8884, 0.5828, 0.7395], ["O", 0.9127, 0.4614, 0.8044]]}, "definitions": "The barrier for holes is the channel's valence edge less the insulator's, and that for electrons is the insulator's conduction edge less the channel's. By our own rule, the glass's valence edge passes over one filled level for every 20 anions, which in oxides usually puts it 0.2 to 0.7 eV under the highest, and with nitrogen can put it further. Its conduction edge passes over up to as many empty levels that are spread over fewer than ten atoms.", "run_times": ["r²SCAN and HSE06 on the channel's crystal (4 atoms): 11 s on 16 vCPUs (Intel Xeon).", "melt, quench and vibrations of the glass with PET-MAD, 6 runs (99 atoms): 1,536 to 2,650 s each on 4 vCPUs (AMD EPYC).", "r²SCAN relaxation of the glass in the DFT code, 6 runs (99 atoms): 315 to 1,066 s each on 16 vCPUs (AMD EPYC, Intel Xeon).", "levels of the glass in the DFT code, once with HSE06 and twice with dielectric-dependent PBE0, 6 runs (99 atoms): 378 to 609 s each on 16 vCPUs (AMD EPYC, Intel Xeon).", "melt and quench of the insulator on the channel with PET-MAD, 10 runs (276 atoms): 910 to 1,704 s each on 16 vCPUs (AMD EPYC, Intel Xeon).", "r²SCAN relaxation of the stack in the DFT code, 10 runs (366 atoms): 404 to 1,589 s each on 16 vCPUs (AMD EPYC, Intel Xeon)."]}